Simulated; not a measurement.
{"material": "amorphous SiO₂/largely crystalline HfO₂ with an oxide layer of 75% Te and 25% La", "family": "dipole layers between amorphous silica and largely crystalline hafnia", "design": {"dopant": "Te", "codopant": "La", "share": 25}, "added_cations_1e14_per_cm2": {"La": 1.81, "Te": 5.44}, "method": "Learned potentials made this structure. NEP89 quenched the two films, and PET-MAD relaxed them, and then, with every mass set to 25 u, melted the middle of the stack at 5000 K, held it at 3200 K for 4.5 ps, cooled it to 1400 K in 9 ps and then to 100 K, and relaxed it. r²SCAN at 500 eV (PAW, Γ point, dipole correction) then relaxed it for up to 12 steps, towards 0.12 eV/Å. Atoms tagged 0 stayed where the potentials put them, and those tagged 2 moved as one body. The undoped stacks' and crystalline oxides' values were calculated beforehand in the DFT code, with the same PAW files. A threshold shift is the vacuum step of a blank, which is the same stack with a layer of HfO₂, less this stack's.", "check_against_measurements": "This method missed its check: for six elements, differences between mean shifts were 0.32 V off, where 0.25 was allowed and predicting no change gives 0.44. That supports a large change's direction, and not its size. The other quantities are unchecked. No measured shift was compared for Te.", "limits": "There is no silicon channel, gate metal or fixed charge, and the layer was put at the interface by hand. The potentials have no explicit long-range electrostatics. PET-MAD's energies favour large dipoles more than r²SCAN's do, so it probably exaggerates differences between layers. The slab's free faces can set its gap. The melt's height is fixed by an assumed volume for each oxide, which the added thickness mostly repeats.", "note": "This is one small glass. Its step scatters from glass to glass by 0.6 to 1.2 V, depending on the layer, so only the mean of many is a prediction. A state's shares are as the DFT code divides it among the atoms, and another division would give other shares.", "zero_of_the_shifts": "The blank only adds HfO₂ to HfO₂, which should shift nothing, yet its vacuum step lies 0.26 ± 0.05 V from that of the stack with no layer, for an unknown cause. So the zero of these shifts is unsure by about that much, and those from the blank were mostly more negative than the measured ones.", "threshold_shift_of_all_cells_V": {"mean": -0.716, "standard_error": 0.081, "cells": 128, "mean_from_the_stack_with_no_layer": -0.451}, "r2SCAN": {"vacuum_step_hafnia_less_silica_eV": 0.103, "slab_gap_eV": 2.69, "highest_filled_state_shares": {"O": 0.95, "Si": 0.0, "Hf": 0.05, "Te": 0.0, "La": 0.0}, "lowest_empty_state_shares": {"O": 0.43, "Si": 0.02, "Hf": 0.04, "Te": 0.5, "La": 0.02}, "threshold_shift_V": -1.369, "largest_force_left_eV_per_angstrom": 0.1, "dopants": {"La": {"effective_coordination_number": 6.1, "oxygen_bond_angstrom": 2.438, "share_of_its_oxygens_on_Si": 0.46, "share_of_its_oxygens_on_Hf": 0.31}, "Te": {"effective_coordination_number": 3.41, "oxygen_bond_angstrom": 1.936, "share_of_its_oxygens_on_Si": 0.16, "share_of_its_oxygens_on_Hf": 0.63}}, "Si_O_Si_bridges": 43, "oxygens_on_one_Si": 10, "O_O_bonds": 0}, "structure_from_the_learned_potentials": {"cell_angstrom": [10.5, 10.5, 30.0], "elements": "O O Si O O O O O O Si Si O Si Si Si O O O Si O O O Si O O O Si Si O O Si O O O Si O Si O O Si O O O O O Si O Si O Si Si O O Si Si Si O O O O O Si O O O O Si Si O O O O Hf O O Hf Hf O O Hf O O O Hf O O O O O O O O O Hf O O O Hf Hf O O Hf O Hf O O Hf O Hf O Hf O O O Hf O Hf Hf O O O O O Hf Hf O Hf Hf Hf Hf O O O O O O Hf O O O O Hf O O Te Te Te O O La Te O O O Te Te La O O O O O O O O O O", "tags": "01111011100000101111101111100001011011100010001001100011011011101101010121122121111122211211222211222111122221212111122222112112111111221122222211111111111111111111111", "positions_angstrom": [[4.499, 5.243, 8.139], [2.896, 2.205, 12.19], [7.372, 4.538, 11.065], [8.881, 7.356, 14.441], [6.477, 5.041, 12.36], [5.368, 9.921, 7.968], [5.846, 2.423, 12.436], [9.099, 0.499, 9.974], [0.238, 6.284, 10.156], [0.792, 3.009, 8.789], [7.914, 2.068, 6.515], [8.447, 5.785, 8.648], [2.76, 0.124, 5.774], [0.438, 2.083, 6.004], [9.165, 6.549, 9.869], [2.792, 8.955, 5.361], [1.958, 2.601, 9.806], [8.935, 8.166, 9.713], [1.272, 6.21, 11.414], [8.462, 5.762, 11.116], [0.758, 9.379, 9.954], [0.823, 3.657, 5.62], [5.309, 6.273, 12.31], [6.16, 1.066, 10.0], [7.317, 0.217, 12.396], [9.294, 0.108, 16.999], [3.297, 0.67, 12.654], [3.788, 9.513, 8.162], [1.086, 4.467, 8.07], [6.609, 2.054, 5.51], [2.963, 7.455, 6.192], [4.782, 6.227, 10.748], [4.731, 3.863, 5.884], [8.031, 3.058, 11.166], [4.911, 4.98, 9.69], [4.02, 1.155, 5.356], [2.727, 3.326, 11.028], [2.22, 7.526, 11.225], [5.806, 7.677, 12.807], [8.201, 5.135, 7.191], [9.337, 1.757, 5.762], [6.716, 5.608, 6.622], [9.658, 1.496, 12.236], [8.079, 3.522, 7.219], [2.84, 0.066, 7.394], [6.01, 0.874, 8.384], [6.467, 4.532, 9.734], [5.057, 2.26, 6.042], [9.622, 5.495, 6.421], [9.196, 1.985, 10.731], [6.052, 1.079, 11.647], [3.342, 8.028, 7.669], [1.396, 0.926, 5.314], [5.08, 5.308, 6.609], [2.171, 9.1, 10.731], [8.911, 3.417, 20.182], [7.493, 1.018, 7.705], [2.234, 10.106, 11.999], [1.957, 4.724, 11.457], [1.676, 6.366, 6.209], [4.12, 3.757, 10.366], [8.925, 0.118, 12.76], [9.989, 2.97, 9.734], [4.261, 6.503, 5.811], [3.392, 9.479, 9.738], [4.297, 2.91, 15.298], [0.707, 5.04, 6.558], [9.691, 9.487, 10.33], [0.707, 1.94, 7.586], [4.183, 5.638, 13.369], [5.08, 1.998, 7.655], [4.749, 0.142, 12.001], [9.024, 4.715, 23.147], [3.83, 10.363, 19.033], [1.932, 10.235, 20.965], [3.772, 2.128, 24.252], [7.272, 2.129, 24.254], [10.357, 3.124, 19.485], [5.521, 6.077, 24.627], [10.179, 4.559, 17.168], [5.609, 5.466, 15.793], [5.577, 10.205, 21.037], [8.871, 7.463, 20.651], [7.289, 0.885, 16.907], [0.268, 8.851, 22.871], [9.025, 3.272, 24.676], [3.772, 8.85, 22.868], [5.52, 2.212, 20.684], [6.87, 0.063, 18.829], [3.776, 6.129, 22.669], [3.518, 0.382, 14.206], [7.301, 1.566, 15.106], [7.266, 8.849, 22.869], [9.016, 9.963, 23.154], [7.27, 6.13, 22.669], [9.017, 0.829, 24.626], [2.22, 4.929, 21.022], [0.039, 6.87, 19.827], [5.52, 9.967, 23.157], [7.276, 3.6, 22.861], [2.021, 3.27, 24.67], [0.207, 1.18, 20.641], [0.389, 5.416, 15.45], [5.474, 3.676, 19.27], [8.776, 4.892, 20.792], [0.272, 6.131, 22.667], [5.524, 4.717, 23.145], [5.521, 0.832, 24.633], [0.269, 7.374, 24.257], [3.793, 7.862, 18.961], [3.77, 7.375, 24.257], [5.492, 7.543, 20.83], [9.016, 8.518, 24.681], [5.576, 4.947, 20.947], [7.196, 6.451, 20.496], [1.893, 7.487, 20.584], [5.49, 9.011, 19.368], [0.27, 2.127, 24.251], [2.02, 6.075, 24.623], [3.774, 3.599, 22.859], [2.02, 0.828, 24.624], [0.268, 0.88, 22.668], [9.426, 2.578, 16.986], [7.314, 1.005, 20.593], [7.267, 7.374, 24.258], [6.764, 5.218, 18.601], [2.069, 3.815, 19.368], [2.02, 9.962, 23.152], [2.165, 9.056, 19.322], [3.716, 6.366, 20.516], [7.469, 9.269, 15.94], [9.072, 10.384, 20.892], [1.385, 3.179, 17.322], [5.823, 2.447, 17.459], [3.778, 0.88, 22.67], [2.02, 8.518, 24.68], [3.748, 1.191, 20.558], [1.994, 2.268, 20.764], [7.268, 0.88, 22.67], [0.272, 3.6, 22.857], [5.517, 8.521, 24.686], [2.024, 4.714, 23.145], [9.02, 6.077, 24.625], [5.523, 3.274, 24.672], [7.401, 6.343, 17.185], [9.652, 5.705, 14.04], [3.892, 6.016, 15.272], [3.702, 2.566, 18.954], [7.628, 2.818, 19.362], [5.477, 9.455, 14.246], [4.164, 1.664, 16.67], [0.881, 0.665, 18.671], [0.533, 6.416, 12.871], [9.155, 6.178, 18.067], [0.46, 1.43, 16.964], [9.32, 9.07, 15.732], [6.392, 3.468, 14.433], [0.491, 8.333, 18.583], [8.312, 4.834, 16.077], [5.366, 0.161, 16.403], [0.885, 5.376, 18.624], [9.393, 10.344, 14.29], [6.918, 7.712, 18.714], [3.825, 5.008, 18.995], [8.997, 2.282, 21.325], [4.145, 7.841, 15.343], [9.508, 9.351, 11.937]]}, "structure_after_r2SCAN": {"cell_angstrom": [10.5, 10.5, 30.0], "elements": "O O Si O O O O O O Si Si O Si Si Si O O O Si O O O Si O O O Si Si O O Si O O O Si O Si O O Si O O O O O Si O Si O Si Si O O Si Si Si O O O O O Si O O O O Si Si O O O O Hf O O Hf Hf O O Hf O O O Hf O O O O O O O O O Hf O O O Hf Hf O O Hf O Hf O O Hf O Hf O Hf O O O Hf O Hf Hf O O O O O Hf Hf O Hf Hf Hf Hf O O O O O O Hf O O O O Hf O O Te Te Te O O La Te O O O Te Te La O O O O O O O O O O", "tags": "01111011100000101111101111100001011011100010001001100011011011101101010121122121111122211211222211222111122221212111122222112112111111221122222211111111111111111111111", "positions_angstrom": [[4.499, 5.243, 8.139], [2.748, 2.358, 12.219], [7.318, 4.623, 11.087], [8.656, 7.507, 14.236], [6.396, 5.147, 12.356], [5.368, 9.921, 7.968], [5.85, 2.574, 12.244], [9.026, 0.581, 9.948], [0.15, 6.406, 10.102], [0.792, 3.009, 8.789], [7.914, 2.068, 6.515], [8.447, 5.785, 8.648], [2.76, 0.124, 5.774], [0.438, 2.083, 6.004], [9.078, 6.653, 9.836], [2.792, 8.955, 5.361], [1.971, 2.624, 9.79], [8.834, 8.258, 9.613], [1.169, 6.317, 11.366], [8.339, 5.921, 11.093], [0.671, 9.442, 9.881], [0.823, 3.657, 5.62], [5.208, 6.35, 12.24], [6.093, 1.064, 9.981], [7.183, 0.225, 12.294], [8.826, 0.182, 16.853], [3.106, 0.815, 12.634], [3.788, 9.513, 8.162], [1.086, 4.467, 8.07], [6.609, 2.054, 5.51], [2.963, 7.455, 6.192], [4.766, 6.318, 10.654], [4.731, 3.863, 5.884], [8.109, 3.221, 11.203], [4.891, 5.012, 9.687], [4.02, 1.155, 5.356], [2.649, 3.438, 11.013], [2.126, 7.634, 11.219], [5.674, 7.754, 12.749], [8.201, 5.135, 7.191], [9.337, 1.757, 5.762], [6.716, 5.608, 6.622], [9.554, 1.488, 12.241], [8.079, 3.522, 7.219], [2.84, 0.066, 7.394], [6.01, 0.874, 8.384], [6.436, 4.533, 9.744], [5.057, 2.26, 6.042], [9.622, 5.495, 6.421], [9.159, 2.047, 10.746], [5.954, 1.148, 11.613], [3.342, 8.028, 7.669], [1.396, 0.926, 5.314], [5.08, 5.308, 6.609], [2.076, 9.191, 10.682], [8.326, 3.514, 19.798], [7.493, 1.018, 7.705], [2.097, 10.255, 11.905], [1.844, 4.828, 11.354], [1.676, 6.366, 6.209], [4.064, 3.841, 10.395], [8.772, 0.11, 12.706], [9.996, 2.978, 9.734], [4.261, 6.503, 5.811], [3.344, 9.516, 9.725], [3.862, 2.954, 14.918], [0.707, 5.04, 6.558], [9.601, 9.558, 10.265], [0.707, 1.94, 7.586], [4.011, 5.686, 13.179], [5.08, 1.998, 7.655], [4.594, 0.328, 12.049], [8.444, 4.834, 22.767], [3.243, 10.443, 18.71], [1.339, 10.379, 20.609], [3.193, 2.247, 23.872], [6.693, 2.248, 23.874], [9.724, 3.256, 19.015], [4.942, 6.196, 24.247], [9.579, 4.613, 16.928], [5.022, 5.43, 15.734], [5.001, 10.331, 20.662], [8.339, 7.541, 20.344], [6.833, 0.982, 16.721], [-0.311, 8.971, 22.491], [8.445, 3.392, 24.296], [3.192, 8.97, 22.488], [4.948, 2.335, 20.304], [6.358, 0.118, 18.525], [3.196, 6.248, 22.289], [3.205, 0.463, 14.198], [6.641, 1.375, 14.829], [6.687, 8.969, 22.489], [8.437, 10.083, 22.774], [6.69, 6.25, 22.289], [8.438, 0.948, 24.246], [1.577, 5.098, 20.627], [-0.431, 6.867, 19.712], [4.94, 10.086, 22.777], [6.697, 3.72, 22.48], [1.442, 3.389, 24.29], [-0.364, 1.27, 20.271], [-0.052, 5.494, 15.296], [4.89, 3.77, 18.878], [8.215, 4.985, 20.426], [-0.307, 6.25, 22.287], [4.945, 4.836, 22.765], [4.941, 0.951, 24.253], [-0.311, 7.493, 23.877], [3.214, 7.932, 18.6], [3.191, 7.494, 23.877], [4.94, 7.676, 20.465], [8.436, 8.638, 24.301], [4.986, 5.069, 20.569], [6.652, 6.578, 20.132], [1.401, 7.65, 20.362], [4.902, 9.12, 18.998], [-0.309, 2.247, 23.871], [1.44, 6.194, 24.243], [3.195, 3.718, 22.479], [1.441, 0.948, 24.244], [-0.312, 0.999, 22.288], [8.858, 2.608, 16.557], [6.733, 1.122, 20.252], [6.687, 7.494, 23.878], [6.192, 5.315, 18.271], [1.524, 3.93, 18.987], [1.44, 10.081, 22.772], [1.582, 9.125, 19.014], [3.188, 6.473, 20.155], [7.104, 9.239, 15.82], [8.505, 10.505, 20.516], [0.809, 3.253, 16.978], [5.312, 2.524, 17.067], [3.198, 0.999, 22.29], [1.44, 8.637, 24.3], [3.158, 1.313, 20.179], [1.398, 2.414, 20.382], [6.688, 1.0, 22.29], [-0.307, 3.719, 22.477], [4.938, 8.641, 24.306], [1.444, 4.833, 22.765], [8.441, 6.196, 24.245], [4.943, 3.394, 24.292], [6.847, 6.44, 16.88], [9.367, 5.85, 13.813], [3.438, 6.08, 15.01], [3.146, 2.652, 18.563], [7.065, 2.883, 18.96], [5.284, 9.512, 14.182], [3.669, 1.644, 16.229], [0.393, 0.769, 18.319], [0.396, 6.486, 12.801], [8.553, 6.225, 17.788], [-0.057, 1.517, 16.618], [8.954, 9.069, 15.717], [6.045, 3.526, 14.379], [-0.09, 8.333, 18.384], [7.783, 4.89, 15.757], [4.889, 0.118, 16.316], [0.318, 5.49, 18.312], [9.121, 10.323, 14.253], [6.344, 7.803, 18.345], [3.25, 5.105, 18.629], [8.439, 2.406, 20.953], [3.792, 7.873, 15.105], [9.406, 9.376, 11.866]]}, "run_times": ["melt and quench of 2 cells with the learned potential PET-MAD, 64 runs (167 atoms): 2,096 to 5,328 s each on 4 vCPUs (AMD EPYC, Intel Xeon).", "r²SCAN relaxation, 128 runs (167 atoms): 142 to 1,165 s each on 16 vCPUs (AMD EPYC, Intel Xeon).", "HSE06 single point, 4 runs (167 atoms): 651 to 1,505 s each on 16 vCPUs (AMD EPYC, Intel Xeon)."]}